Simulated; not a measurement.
{"formula": "HgS", "space_group": "F-43m", "property": "effective masses", "method": {"name": "HSE06 with spin–orbit coupling and without phonons, as the bare bands' conductivity masses, averaged over each edge's carriers at 300 K", "program": "dft"}, "notes": ["The remaining notes are on the crystal's structure and ground state.", "A real form can lie above another if it is made at high pressure or temperature. DFT can also misrank two forms, as r²SCAN puts rutile above anatase, and hcp Co above bcc."], "caution": "Some of these results are doubtful; see the notes after them.", "structure": {"cell": {"a": 5.895}, "sites": [["Hg", "4a", 0, 0, 0], ["S", "4c", 0.25, 0.25, 0.25]], "relaxed_in": "r²SCAN+rVV10", "starting_structure": "a measured one from the Crystallography Open Database"}, "values": {"electron_mass_mₑ": 0.053, "electron_density_of_states_mass_mₑ": 0.047, "effective_density_of_conduction_states_at_300_K_per_cm3": 2.5e+17, "hole_mass_mₑ": 0.71, "hole_density_of_states_mass_mₑ": 1.1, "effective_density_of_valence_states_at_300_K_per_cm3": 2.8e+19}, "measured": ["Measured: electron mass 0.045 m_e (sphalerite).", "Measured: electron mass 0.05 m_e (zinc blende)."], "ground_state": {"method": "r²SCAN+rVV10", "program": "dft", "energy_above_hull_meV_per_atom": 42, "magnetic_order": "none"}, "notes_on_the_results": {"notes": ["Electrons at 300 K, from the DFT code's levels in HSE06, with spin–orbit coupling. The sums are on a k-mesh of 1,048,576 points, which is filled where there are carriers. HSE06's levels were found at 29 distinct points, and give a gap of 0.36 eV. The electrons lie in one valley at Γ.", "Over all their valleys, the conductivity mass is 0.053 mₑ in all directions. The density-of-states mass is 0.047 mₑ, and so the complexity factor is 0.8, which is that mass over the conductivity mass's harmonic mean in all three directions, both unrounded, to the power 3/2. Among the calculated states within 0.1 eV of the edge, the next band lies at least 5.53 eV higher at the same wavevector.", "The least direct gap is only 0.36 eV. Light masses often go nearly as that gap, and then share HSE06's error in it. Their mean at 300 K can be well above the mass at the edge itself.", "Holes at 300 K, from the DFT code's levels in HSE06, with spin–orbit coupling. The sums are on a k-mesh of 108,000 points, which is filled where there are carriers. HSE06's levels were found at 126 distinct points, and give a gap of 0.36 eV. The holes lie in one valley at Γ.", "Over all their valleys, the conductivity mass is 0.71 mₑ in all directions. The density-of-states mass is 1.08 mₑ, and so the complexity factor is 1.9, which is that mass over the conductivity mass's harmonic mean in all three directions, both unrounded, to the power 3/2. Somewhere among the calculated states within 0.1 eV of the edge, the band meets the next.", "The remaining notes are on the crystal's structure and ground state.", "The crystal lies 42 meV per atom above another structure of this formula, a measured one (COD 9012082) in space group P3_221.", "The ground state's bands, in r²SCAN+rVV10, touch or overlap only slightly, and that functional can close a real gap."], "on_the_method": {"known_error": "We have no test on so narrow a gap, and in our tests on 15 crystals without moments and with gaps over 1 eV, HSE06's electron masses were typically 10% from the measured ones, while holes' are less sure."}}, "run_times": {"this_property": ["HSE06 single point (2 atoms, 7×7×7 k-mesh): 6 s on 16 vCPUs (AMD EPYC).", "HSE06 single point with band energies, 2 runs (2 atoms, 7×7×7 k-mesh, bands at 2 k-points): 7 to 19 s each on 16 vCPUs.", "r²SCAN single point with band energies, 2 runs (2 atoms, 5×5×5 k-mesh, bands at 38 k-points): 2 s each on 4 vCPUs (AMD EPYC).", "HSE06+SOC single point with band energies, 20 runs (2 atoms, 5×5×5 k-mesh): from 10 s (bands at 2 k-points) to 1.9 min (bands at 43 k-points) on 16 vCPUs, summing to 11 min.", "Together these used 3.0 vCPU-hours."]}}